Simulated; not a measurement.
{"formula": "Au2Al", "space_group": "Pnma", "property": "plasma frequency and Fermi velocity", "method": {"name": "r²SCAN", "program": "The DFT code and BoltzTraP2 26.3.1", "known_error": "In our tests on 28 metals, its plasma frequencies missed the measured ones by 13% in the median and were mostly too high, most of all in the magnets Fe and FeSn, at 1.7 and 2.6 times the measured."}, "notes": ["BoltzTraP2 interpolated the bands from 1245 irreducible k-points. The sums over the Fermi surface are at 300 K, without spin–orbit coupling. The plasma frequency is Drude's, unscreened. All electrons are taken to have one mean free path λ, which isn't calculated. Correlations that make electrons heavier are left out."], "structure": {"cell": {"a": 6.791, "b": 3.256, "c": 8.944}, "sites": [["Au", "4c", 0.085, 0.25, 0.1154], ["Au", "4c", 0.149, 0.25, 0.4235], ["Al", "4c", 0.1335, 0.25, 0.7225]], "relaxed_in": "r²SCAN", "starting_structure": "a calculated one from the Materials Project"}, "values": {"plasma_frequency_eV": 5.92, "rms_fermi_velocity_1e5_m_per_s": 10.6, "resistivity_times_mean_free_path_1e-16_ohm_m2": 15.4, "lowest_plasma_frequency_eV": 4.78, "highest_plasma_frequency_eV": 6.74, "resistivity_times_mean_free_path_along_best_axis_1e-16_ohm_m2": 12.2, "resistivity_times_mean_free_path_along_worst_axis_1e-16_ohm_m2": 22.6}, "ground_state": {"method": "r²SCAN", "program": "dft", "energy_above_hull_meV_per_atom": 0, "magnetic_order": "none"}, "notes_on_the_results": {"notes": ["The plasma frequency is 6.74 eV along b, 6.09 along a and 4.78 along c, with a root mean square of 5.92.", "The resistivity times λ is 12.2 × 10⁻¹⁶ Ω m² along b, 14.6 along a and 22.6 along c, with a harmonic mean of 15.4."]}, "run_times": {"this_property": ["r²SCAN single point with band energies, 8 runs (12 atoms, 216 k-points): from 10 s (bands at 84 k-points) to 32 s (bands at 320 k-points) on 16 vCPUs (AMD EPYC), summing to 2.6 min.", "BoltzTraP2, band interpolation and Boltzmann transport, 4 runs (12 atoms, 6 bands): from 14 s (192 irreducible k-points) to 17 s (1,245 irreducible k-points) on 4 vCPUs (AMD EPYC), summing to 60 s.", "Together these used 45 vCPU-minutes."]}}